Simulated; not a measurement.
{"material": "amorphous SiO₂/largely crystalline HfO₂ with an oxide layer of 50% Ce and 50% Yb, at 3.6×10¹⁴ cations/cm²", "family": "thinner and thicker dipole layers between amorphous silica and largely crystalline hafnia", "design": {"dopant": "Ce", "codopant": "Yb", "share": 50, "cations": 4}, "added_cations_1e14_per_cm2": {"Ce": 1.81, "Yb": 1.81}, "method": "Learned potentials made this structure. NEP89 quenched the two films, and PET-MAD relaxed them, and then, with every mass set to 25 u, melted the middle of the stack at 5000 K, held it at 3200 K for 4.5 ps, cooled it to 1400 K in 9 ps and then to 100 K, and relaxed it. r²SCAN in VASP at 420 eV (PAW, Γ point, dipole correction) then relaxed it for up to 12 steps, towards 0.12 eV/Å. Atoms tagged 0 stayed where the potentials put them, and those tagged 2 moved as one body. A threshold shift is the vacuum step of a blank, which is the same stack with a layer of HfO₂, less this stack's. The learned potential is poor for open 4f shells, so it melted Lu in place of Yb, and only the DFT relaxation tells the two apart. There Yb is trivalent, with its 4f electrons held in the core, so their levels are left out of the gap. Our DFT code has no PAW file of Eu, Gd or Yb with 4f in the core, so VASP calculated these cells. The undoped ones are our DFT code's. The blank's layer has as many cations as this one. What HSE06 adds to the blank is taken from a blank with eight. No cell was tested for whether bonds still join the silica to the hafnia.", "check_against_measurements": "At this dose the method failed its check. With La, Al and Y, mean shifts from the blank were 0.165 V off, where predicting no shift gives 0.166, though the three came out in the measured order. From the stack with no layer, which wasn't the check's zero, they were 0.05 V off. The measured values were interpolated or scaled from other doses, and the other elements and quantities are unchecked at this one. No measured shift was compared for Ce. No measured shift was compared for Yb.", "limits": "There is no silicon channel, gate metal or fixed charge, and the layer was put at the interface by hand. The potentials have no explicit long-range electrostatics. PET-MAD's energies favour large dipoles more than r²SCAN's do, so it probably exaggerates differences between layers. The slab's free faces can set its gap. The melt's height is fixed by an assumed volume for each oxide, which the added thickness mostly repeats.", "note": "This is one small glass. Its step scatters from glass to glass by 0.6 to 1.2 V, depending on the layer, so only the mean of many is a prediction. A state's shares are of its weight inside VASP's PAW spheres, and another division would give other shares.", "zero_of_the_shifts": "The blank only adds HfO₂ to HfO₂, which should shift nothing, yet its vacuum step lies 0.21 ± 0.05 V from that of the stack with no layer, for an unknown cause. So the zero of these shifts is unsure by about that much, and those from the blank were mostly more negative than the measured ones.", "threshold_shift_of_all_cells_V": {"mean": -0.228, "standard_error": 0.074, "cells": 122, "mean_from_the_stack_with_no_layer": -0.015}, "r2SCAN": {"vacuum_step_hafnia_less_silica_eV": -2.776, "slab_gap_eV": 1.336, "highest_filled_state_shares": {"O": 0.98, "Si": 0.01, "Hf": 0.0, "Ce": 0.0, "Yb": 0.01}, "lowest_empty_state_shares": {"O": 0.01, "Si": 0.0, "Hf": 0.0, "Ce": 0.99, "Yb": 0.0}, "threshold_shift_V": 0.958, "largest_force_left_eV_per_angstrom": 0.396, "dopants": {"Ce": {"effective_coordination_number": 5.08, "oxygen_bond_angstrom": 2.242, "share_of_its_oxygens_on_Si": 0.36, "share_of_its_oxygens_on_Hf": 0.73}, "Yb": {"effective_coordination_number": 4.43, "oxygen_bond_angstrom": 2.142, "share_of_its_oxygens_on_Si": 0.6, "share_of_its_oxygens_on_Hf": 0.5}}, "Si_O_Si_bridges": 40, "oxygens_on_one_Si": 16, "O_O_bonds": 0}, "structure_from_the_learned_potentials": {"cell_angstrom": [10.5, 10.5, 28.0], "elements": "O O O Si O O Si Si O O O O O O Si O O Si Si O O O Si O O Si Si Si Si O O O Si Si O O O O O O O O O Si O Si O O O O O O Si Si Si O Si O Si O Si O O Si O Si Si O O O O O O O Hf Hf O O O Hf O O O Hf O Hf Hf O O O O Hf O Hf O O Hf O Hf O Hf O O Hf O Hf O O O O O O Hf O O O O Hf Hf Hf O O O O O Hf O Hf O O O Hf Hf Hf O O Hf O Hf O O O O O O O Ce Yb Yb O O O Ce O O", "tags": "01010100010011000111100111110000001010000111001100110011100000001111001121211112211112222111111121111222212212222111221122211112121121122122112111111111111", "positions_angstrom": [[1.491, 1.993, 8.788], [2.308, 4.347, 10.153], [9.067, 2.102, 5.282], [6.627, 8.776, 14.664], [9.126, 8.83, 7.44], [2.405, 6.255, 12.109], [10.117, 4.784, 8.164], [3.852, 3.66, 6.451], [1.049, 8.034, 7.506], [9.428, 6.161, 11.745], [8.272, 7.332, 5.439], [5.706, 0.946, 8.009], [7.278, 2.205, 9.688], [0.34, 10.142, 8.913], [5.2, 6.271, 7.065], [8.322, 10.027, 5.244], [3.523, 3.583, 8.011], [0.614, 0.971, 9.744], [2.129, 4.732, 11.714], [0.635, 4.268, 12.109], [0.658, 8.244, 11.974], [2.605, 4.09, 5.538], [10.39, 8.672, 8.442], [7.444, 10.081, 9.604], [8.068, 8.06, 14.641], [8.359, 2.136, 10.892], [9.413, 1.889, 14.892], [9.772, 4.662, 11.316], [1.323, 4.971, 5.913], [8.034, 4.657, 5.636], [4.728, 7.453, 6.06], [4.507, 6.543, 8.513], [7.152, 0.854, 8.76], [3.943, 8.838, 6.355], [2.65, 7.903, 10.152], [4.949, 4.838, 6.361], [10.079, 4.678, 9.733], [9.481, 3.463, 7.46], [6.614, 1.457, 5.563], [8.233, 0.871, 7.541], [0.058, 4.29, 5.174], [5.162, 8.44, 10.237], [5.394, 2.548, 12.51], [4.025, 7.967, 9.229], [1.112, 4.947, 7.541], [1.286, 8.006, 5.894], [8.769, 7.712, 17.788], [3.666, 2.251, 10.406], [4.82, 10.1, 5.929], [6.773, 6.34, 7.326], [8.588, 3.599, 11.59], [10.038, 7.73, 9.698], [9.26, 3.594, 5.842], [5.319, 1.043, 6.418], [2.716, 3.022, 9.28], [5.317, 7.871, 14.712], [3.863, 2.434, 11.997], [9.29, 6.03, 7.524], [9.034, 8.709, 5.815], [0.013, 8.662, 5.166], [8.076, 6.075, 6.443], [2.578, 8.879, 5.505], [1.52, 6.485, 5.416], [8.101, 0.973, 5.918], [6.84, 9.703, 16.019], [2.229, 7.819, 11.706], [9.744, 7.693, 11.298], [7.794, 1.089, 12.0], [3.565, 8.89, 7.934], [4.25, 2.17, 6.022], [2.434, 7.146, 15.266], [3.235, 3.876, 12.586], [6.865, 5.174, 22.128], [0.274, 5.342, 17.004], [4.153, 5.411, 22.228], [4.611, 8.502, 18.594], [5.495, 4.016, 16.137], [2.152, 2.24, 15.69], [0.803, 1.682, 17.715], [4.269, 1.508, 22.267], [8.177, 0.059, 22.27], [9.165, 10.246, 17.781], [6.328, 3.878, 18.69], [10.083, 8.822, 18.858], [10.444, 2.062, 13.667], [6.934, 7.101, 21.442], [1.371, 3.367, 20.659], [5.231, 7.124, 22.661], [10.451, 3.291, 22.247], [7.364, 1.693, 17.343], [3.357, 9.242, 20.115], [2.281, 0.503, 16.986], [9.454, 0.257, 15.105], [5.674, 0.648, 17.035], [8.235, 1.169, 19.939], [3.166, 1.413, 13.03], [9.527, 8.881, 22.063], [2.868, 4.695, 16.385], [1.581, 6.851, 17.007], [9.682, 2.8, 16.232], [9.308, 1.71, 18.254], [7.993, 7.859, 22.834], [8.28, 5.984, 20.297], [9.143, 4.91, 21.822], [5.66, 1.757, 20.834], [7.36, 3.669, 16.762], [2.683, 1.917, 21.186], [4.863, 5.198, 20.413], [5.906, 10.179, 18.762], [2.299, 4.823, 21.665], [2.948, 10.3, 22.427], [8.452, 8.814, 20.353], [6.355, 3.679, 20.68], [6.34, 9.853, 13.428], [1.326, 9.98, 18.751], [3.888, 1.443, 17.589], [10.226, 6.57, 22.308], [4.142, 8.737, 21.897], [3.478, 8.624, 14.762], [6.554, 1.387, 13.592], [4.6, 3.458, 22.742], [5.461, 10.318, 22.388], [7.988, 3.098, 21.726], [5.615, 6.87, 18.146], [3.069, 6.99, 18.345], [9.206, 5.728, 18.382], [2.108, 3.85, 18.834], [9.354, 1.602, 21.604], [0.249, 1.64, 20.11], [0.175, 0.153, 22.215], [8.033, 5.45, 16.834], [1.265, 3.545, 17.006], [6.797, 10.418, 20.762], [9.001, 9.023, 16.124], [9.765, 1.704, 10.231], [2.846, 7.151, 22.123], [1.656, 0.021, 20.694], [7.868, 2.46, 14.645], [1.263, 6.628, 20.916], [5.768, 8.572, 20.494], [0.033, 4.944, 20.296], [0.488, 7.004, 18.996], [0.805, 8.597, 21.03], [5.215, 1.422, 15.126], [2.15, 10.156, 15.104], [0.424, 8.488, 16.713], [4.49, 5.106, 17.991], [6.734, 9.292, 11.28], [3.868, 3.165, 14.95], [8.53, 8.546, 11.784], [2.981, 8.776, 12.79], [1.379, 0.584, 11.121], [1.223, 0.396, 13.196], [8.959, 3.664, 18.534], [3.976, 9.407, 16.848]]}, "structure_after_r2SCAN": {"cell_angstrom": [10.5, 10.5, 28.0], "elements": "O O O Si O O Si Si O O O O O O Si O O Si Si O O O Si O O Si Si Si Si O O O Si Si O O O O O O O O O Si O Si O O O O O O Si Si Si O Si O Si O Si O O Si O Si Si O O O O O O O Hf Hf O O O Hf O O O Hf O Hf Hf O O O O Hf O Hf O O Hf O Hf O Hf O O Hf O Hf O O O O O O Hf O O O O Hf Hf Hf O O O O O Hf O Hf O O O Hf Hf Hf O O Hf O Hf O O O O O O O Ce Yb Yb O O O Ce O O", "tags": "01010100010011000111100111110000001010000111001100110011100000001111001121211112211112222111111121111222212212222111221122211112121121122122112111111111111", "positions_angstrom": [[1.491, 1.993, 8.788], [2.294, 4.25, 10.188], [9.067, 2.102, 5.282], [6.611, 8.352, 14.521], [9.126, 8.83, 7.44], [2.442, 6.094, 12.113], [10.117, 4.784, 8.164], [3.852, 3.66, 6.451], [1.049, 8.034, 7.506], [9.391, 6.127, 11.733], [8.272, 7.332, 5.439], [5.706, 0.946, 8.009], [7.281, 2.184, 9.705], [0.325, 10.147, 8.896], [5.2, 6.271, 7.065], [8.322, 10.027, 5.244], [3.523, 3.583, 8.011], [0.61, 0.96, 9.743], [2.086, 4.578, 11.751], [0.568, 4.196, 12.135], [0.718, 8.11, 11.987], [2.605, 4.09, 5.538], [10.39, 8.672, 8.442], [7.454, 10.056, 9.572], [8.039, 7.608, 14.48], [8.335, 2.076, 10.929], [9.38, 1.336, 14.858], [9.722, 4.614, 11.316], [1.323, 4.971, 5.913], [8.034, 4.657, 5.636], [4.728, 7.453, 6.06], [4.507, 6.543, 8.513], [7.152, 0.854, 8.76], [3.943, 8.838, 6.355], [2.643, 7.786, 10.131], [4.949, 4.838, 6.361], [10.056, 4.645, 9.739], [9.481, 3.463, 7.46], [6.614, 1.457, 5.563], [8.233, 0.871, 7.541], [0.058, 4.29, 5.174], [5.119, 8.452, 10.23], [5.296, 2.365, 12.66], [4.006, 7.948, 9.208], [1.112, 4.947, 7.541], [1.286, 8.006, 5.894], [8.733, 7.094, 17.686], [3.681, 2.164, 10.399], [4.82, 10.1, 5.929], [6.773, 6.34, 7.326], [8.548, 3.545, 11.623], [10.074, 7.705, 9.695], [9.26, 3.594, 5.842], [5.319, 1.043, 6.418], [2.738, 2.976, 9.271], [5.301, 7.444, 14.474], [3.811, 2.256, 12.002], [9.29, 6.03, 7.524], [9.034, 8.709, 5.815], [0.013, 8.662, 5.166], [8.076, 6.075, 6.443], [2.578, 8.879, 5.505], [1.52, 6.485, 5.416], [8.101, 0.973, 5.918], [6.796, 9.149, 15.956], [2.275, 7.645, 11.683], [9.778, 7.643, 11.286], [7.698, 0.997, 11.982], [3.565, 8.89, 7.934], [4.25, 2.17, 6.022], [2.427, 6.645, 15.146], [3.115, 3.642, 12.629], [6.814, 4.523, 22.025], [0.206, 4.742, 16.909], [4.102, 4.76, 22.125], [4.58, 7.918, 18.509], [5.427, 3.525, 16.111], [2.188, 1.715, 15.692], [0.778, 1.108, 17.67], [4.218, 0.857, 22.164], [8.126, -0.592, 22.167], [9.175, 9.632, 17.689], [6.254, 3.231, 18.605], [10.057, 8.168, 18.742], [10.409, 1.583, 13.643], [6.883, 6.45, 21.338], [1.32, 2.716, 20.556], [5.18, 6.473, 22.558], [10.4, 2.64, 22.144], [7.331, 1.088, 17.28], [3.313, 8.596, 20.02], [2.256, -0.041, 16.953], [9.414, -0.289, 15.044], [5.639, 0.064, 16.98], [8.186, 0.518, 19.85], [3.152, 1.166, 13.009], [9.476, 8.23, 21.96], [2.763, 4.226, 16.348], [1.575, 6.202, 16.857], [9.678, 2.206, 16.21], [9.264, 1.088, 18.19], [7.942, 7.208, 22.731], [8.229, 5.333, 20.194], [9.092, 4.26, 21.718], [5.609, 1.107, 20.731], [7.295, 3.063, 16.708], [2.632, 1.267, 21.082], [4.812, 4.547, 20.31], [5.881, 9.557, 18.679], [2.248, 4.173, 21.562], [2.896, 9.649, 22.324], [8.401, 8.164, 20.249], [6.304, 3.029, 20.576], [6.367, 9.547, 13.381], [1.292, 9.355, 18.648], [3.864, 0.81, 17.628], [10.175, 5.92, 22.204], [4.091, 8.087, 21.794], [3.472, 8.151, 14.742], [6.463, 1.063, 13.585], [4.549, 2.807, 22.639], [5.41, 9.668, 22.284], [7.937, 2.447, 21.623], [5.589, 6.279, 18.13], [3.054, 6.435, 18.189], [9.173, 5.102, 18.286], [2.045, 3.271, 18.76], [9.303, 0.952, 21.501], [0.194, 1.0, 20.022], [0.124, -0.498, 22.112], [7.977, 4.826, 16.767], [1.197, 2.962, 16.947], [6.746, 9.767, 20.658], [8.981, 8.438, 16.03], [9.767, 1.661, 10.302], [2.795, 6.5, 22.02], [1.605, -0.629, 20.591], [7.835, 1.965, 14.677], [1.212, 5.978, 20.813], [5.716, 7.921, 20.391], [-0.017, 4.298, 20.204], [0.476, 6.358, 18.89], [0.754, 7.946, 20.927], [5.177, 0.975, 15.138], [2.114, 9.659, 15.074], [0.366, 7.827, 16.603], [4.451, 4.538, 17.933], [6.785, 9.161, 11.199], [3.826, 2.708, 14.9], [8.648, 8.598, 11.787], [3.037, 8.574, 12.779], [1.397, 0.504, 11.096], [1.279, -0.003, 13.127], [8.889, 3.046, 18.462], [3.997, 8.845, 16.745]]}, "run_times": ["melt and quench of 2 cells with the learned potential PET-MAD, 64 runs (155 atoms): 1,972 to 4,486 s each on 4 vCPUs (AMD EPYC, Intel Xeon).", "r²SCAN relaxation in VASP, 128 runs (155 atoms): 1,279 to 12,850 s each on 16 vCPUs (AMD EPYC, Intel Xeon).", "HSE06 single point in VASP, 4 runs (155 atoms): 1,274 to 2,523 s each on 16 vCPUs (AMD EPYC, Intel Xeon)."]}